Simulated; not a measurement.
{"formula": "Ag2GaBS4", "space_group": "I-4", "property": "piezoelectric response", "method": {"name": "r²SCAN, from the Berry phases and stresses of strained cells, the Born charges and the vibrations at Γ, at 0 K", "program": "dft", "known_error": "In our tests of r²SCAN on three crystals like wurtzite, d₃₃ was 2 to 20% from the measured one, and a soft crystal's coefficients, or those whose electrons' and atoms' parts largely cancel, can be much further off."}, "notes": ["The coefficients are the independent ones of one domain, in Voigt's notation, with x along a and y in the plane of a and b. e is for a held strain, and d for a free crystal.", "The remaining notes are on the crystal's structure and ground state.", "r²SCAN puts Cu's and Ag's filled d levels too high, so such a compound's gap is typically 0.6 to 1.1 eV too narrow, and can close."], "caution": "Some of these results are doubtful; see the notes after them.", "structure": {"cell": {"a": 5.611, "c": 9.543}, "sites": [["Ag", "2a", 0, 0, 0], ["Ag", "2c", 0, 0.5, 0.25], ["Ga", "2b", 0, 0, 0.5], ["B", "2d", 0, 0.5, 0.75], ["S", "8g", 0.1853, 0.2802, 0.637]], "relaxed_in": "r²SCAN", "starting_structure": "a calculated one from the Alexandria database"}, "values": {"largest_longitudinal_e_C_per_m2": 0.31, "largest_longitudinal_d_pC_per_N": 8.2, "largest_shear_d_pC_per_N": 20.7, "size_of_hydrostatic_d_pC_per_N": 0.0, "largest_longitudinal_g_mV_m_per_N": 93.2, "largest_thickness_coupling_k2_percent": 1.0, "largest_shear_thickness_coupling_k2_percent": null, "largest_clamped_film_e31f_C_per_m2": 0.51, "largest_harvesting_figure_GPa": 3.1, "e_C_per_m2": {"e14": 0.38, "e15": -0.03, "e31": -0.12, "e36": 0.02}, "d_pC_per_N": {"d14": 20.6, "d15": -1.9, "d31": -2.9, "d36": 0.6}, "elastic_constants_GPa": {"C11": 112, "C12": 68.6, "C13": 69.5, "C33": 94.3, "C44": 18.6, "C66": 36.2, "C16": 0.2}}, "ground_state": {"method": "r²SCAN", "program": "dft", "energy_above_hull_meV_per_atom": 20, "magnetic_order": "none"}, "notes_on_the_results": {"notes": ["The longitudinal e is largest in size along (x, y, z) = (0.50, 0.64, 0.58), at +0.31 C/m². Of that, −0.62 comes from the electrons with the atoms held, and +0.93 from the atoms' shifts.", "A plate's most nearly longitudinal thickness vibration has a coupling k² of up to 1.0%, with the plate's normal along (x, y, z) = (0.47, 0.63, 0.62). Along it, the static permittivity with the cell held is 9.3, and the stiffness against stretching is 112 GPa. A shear thickness vibration's k² is too unsure to count as a result, since a small error in the forces would change it by more than a quarter.", "In a film that its substrate holds in the plane, the transverse coefficient e₃₁,f, which is the charge on its faces for a stretch in the plane, is up to 0.51 C/m² in size, with the film's normal along (x, y, z) = (0.36, 0.75, 0.56). With that normal, e₃₁,f is −0.51 C/m² for a stretch along (x, y, z) = (−0.69, −0.19, 0.70), against −0.12 for one across that. Of the −0.51, +0.67 comes from the electrons with the atoms held, and −1.18 from the atoms' shifts. The harvesting figure e₃₁,f²/ε is up to 3.1 GPa, with the normal along (x, y, z) = (0.36, 0.74, 0.57), where the film's relative permittivity is 9.5.", "In size, the largest longitudinal d is 8.2 pC/N, along (x, y, z) = (0.51, 0.64, 0.58). The largest voltage coefficient g of a plate with electrodes on its faces, which is d over the free crystal's permittivity, both along its normal, is 93.2 mV m/N, along (x, y, z) = (0.50, 0.63, 0.59). The largest shear coefficient of any cut is 20.7 pC/N in size, with the field along (x, y, z) = (0.68, 0.74, 0.00), and the shear in a plane that contains the field. The crystal isn't polar, so an equal pressure on all sides gives no polarisation.", "Those oversensitive figures came out as follows: the shear k² 8.6%."]}, "run_times": {"this_property": ["r²SCAN DFPT Γ-point phonons, permittivity and Born charges with their ground state (8 atoms, 5×5×5 k-mesh, further k-points of its own for the field's response): 21 s on 16 vCPUs (AMD EPYC).", "r²SCAN single point with Berry-phase polarisation, 5 runs (8 atoms, 5×5×5 k-mesh): 16 to 29 s each on 4 vCPUs (AMD EPYC), summing to 1.9 min.", "Together these used 13 vCPU-minutes."]}}